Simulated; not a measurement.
{"formula": "MgS", "space_group": "F-43m", "property": "point defect", "of": {"defect": "interstitial S"}, "method": {"name": "HSE06 supercell at one k-point, with the atoms held where r²SCAN left them after a search in PBEsol, and corrected for its size", "program": "VASP 6.6.1, with our DFT code for the band gap and the permittivities, and pydefect 0.10.1 for the correction", "known_error": "This sort of defect wasn't checked systematically, but donors' levels deeper than 0.1 eV were 0.3 eV from measured ones on average, and anion vacancies' 0.5 eV."}, "notes": ["VASP then ran HSE06 on six of the defect's structures and on the perfect cell, with the atoms held. Those are the states that were stable in r²SCAN or might become so, and the hybrid hasn't tested any other charge. The valence-band top is the perfect cell's highest level, moved by r²SCAN's step from its k-point to the true top, and the gap of 4.5 eV is HSE06's by our DFT code.", "The remaining notes are on the crystal's structure and ground state.", "The gap in r²SCAN is typically 20 to 30% too narrow, by our tests."], "caution": "Some of these results are doubtful; see the notes after them.", "structure": {"cell": {"a": 5.663}, "sites": [["Mg", "4a", 0, 0, 0], ["S", "4c", 0.25, 0.25, 0.25]], "relaxed_in": "r²SCAN", "starting_structure": "a calculated one from the Open Quantum Materials Database"}, "values": {"host_band_gap_eV": 4.53, "stable_charges": [2, 0, -2], "transition_levels": [{"charges": "+2/0", "above_valence_band_eV": 0.9, "below_conduction_band_eV": 3.63}, {"charges": "0/-2", "above_valence_band_eV": 3.89, "below_conduction_band_eV": 0.64}]}, "ground_state": {"method": "r²SCAN", "program": "our DFT code", "energy_above_hull_meV_per_atom": 31, "magnetic_order": "none"}, "notes_on_the_results": {"notes": ["Charges from +4 to −2 were calculated, in a supercell of 54 atoms whose images lie 12.0 Å apart. There, at one mean-value k-point, away from Γ, VASP relaxed 29 defect structures with PBEsol, and then, with r²SCAN, the best at each charge that the defect held. A relaxation stops, often at its first step in the second functional, once it is predicted to gain under 4 meV more in the first or 8 meV in the second, and that gain is counted. One that runs out of steps may have up to 50 meV left. The size correction (after Kumagai and Oba) uses a static permittivity of 6.2.", "As the Fermi level rises through the gap, the defect's charge goes from +2 to 0, then −2. (+2/0) lies 0.90 eV above the valence-band top and 3.63 eV below the conduction-band bottom. It takes more than one electron at once (negative U), and there the charge +1 lies 0.13 eV higher. (0/−2) lies 3.89 eV above the valence-band top and 0.64 eV below the conduction-band bottom. It takes more than one electron at once (negative U), and there the charge −1 lies 0.49 eV higher.", "Counting from the valence-band top, the study from r²SCAN's energies, in the same gap, has (+2/+1) at 0.85 eV; (+1/0) at 0.87 eV; (0/−2) at 3.87 eV.", "At a charge of −2, it has 4 Mg at 2.32 Å. At a charge of 0, it has 1 S at 2.12 Å and 3 Mg at 2.35 to 2.55 Å, and one S atom has moved 1.1 Å away from it. At a charge of +2, it has 2 S at 2.13 Å, and one Mg atom has moved 2.2 Å away from it.", "At a charge of +2 it has pushed one Mg so far that it may have taken that atom's site, and left that atom as the interstitial. The two may then cost less apart. Only the nearest neighbours are listed, so longer bonds may be left out.", "HSE06 often makes so wide a gap too narrow, by a few tenths of an eV or, in the widest, by over 2 eV, so levels may lie further from one edge or both than is given, and one just inside the true gap may be missed.", "The remaining notes are on the crystal's structure and ground state.", "The crystal lies 31 meV per atom above another structure of this formula, a measured one (COD 9008672) in space group Fm-3m."]}, "run_times": {"this_property": ["Our DFT code, r²SCAN single point (2 atoms, 6×6×6 k-mesh): 3 s on 4 vCPUs (Intel Xeon Platinum 8488C).", "Our DFT code, HSE06 single point with band energies (2 atoms, 5×5×5 k-mesh, bands at 2 k-points): 6 s on 16 vCPUs (AMD EPYC).", "Our DFT code, r²SCAN single point with band energies (2 atoms, 7×7×7 k-mesh, bands at 4 k-points): 3 s on 4 vCPUs (AMD EPYC 9R45).", "Our DFT code, r²SCAN DFPT Γ-point phonons, permittivity and Born charges with their ground state (2 atoms, 6×6×6 k-mesh, further k-points of its own for the field's response): 6 s on 4 vCPUs (Intel Xeon 6975P-C).", "pydefect, finite-size charge corrections, 34 runs: 2 to 3 s each on 4 vCPUs (AMD EPYC), summing to 72 s.", "Its runs, timed or not, include those on the perfect crystal, and the semilocal search for the defect's structures."]}}